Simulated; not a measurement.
{"formula": "BaSn4Te5", "space_group": "Immm", "property": "phonon spectrum", "method": {"name": "harmonic phonons by finite displacements in r²SCAN+rVV10", "program": "Our DFT code for the forces and phonopy 4.13 for the interpolation, with our own scripts for the force constants and sums", "known_error": "In our tests of r²SCAN, 11 of 136 crystals with a measured structure had an imaginary mode, and in 7 crystals whose lowest mode was at 20i to 73i cm⁻¹, VASP's lay within 9 cm⁻¹ of it."}, "notes": ["The force constants are from frozen waves at 5 distinct wavevectors, on a superlattice that is at least 9 Å across.", "The LO–TO splitting is from Born charges and ε∞ found by perturbation theory in our DFT code with r²SCAN.", "The optical frequencies at Γ are without the shift of the longitudinal modes.", "The zone's boundary is listed only where a wave doubles the cell.", "The dispersion's lines are in the reciprocal axes of the conventional cell, and run from Γ up to the wave that doubles the primitive cell. A point with * is interpolated, which is least sure for the lowest branches, and can make a real mode imaginary. At ζ = 0 the longitudinal modes have their shift for that direction. On a superlattice under 10 Å across, a low mode with * can be off by half or more, as one was in our test of HfVGe.", "A negative frequency is an imaginary one.", "Wavevectors q are in the reciprocal axes of the conventional cell.", "The values leave out spin–orbit coupling.", "The remaining notes are on the crystal's structure and ground state.", "Without spin–orbit coupling, a narrow gap in r²SCAN+rVV10 of a compound of Sb, Te, Hg or Tl can be too wide as well as too narrow.", "With spin–orbit coupling a gap in r²SCAN+rVV10 is usually too narrow, so it needn't be nearer the real one than the gap without."], "caution": "Some of these results are doubtful; see the notes after them.", "values": {"has_imaginary_modes": true, "most_imaginary_frequency_cm-1": -52, "most_imaginary_at": "Γ", "highest_frequency_cm-1": 169, "optical_frequencies_at_gamma_cm-1": [-52, -31, -26, -4, 12, 28, 35, 36, 41, 42, 54, 56, 56, 57, 59, 65, 80, 83, 86, 90, 100, 101, 107, 116, 118, 130, 167], "highest_longitudinal_frequency_at_gamma_cm-1": 169, "frequencies_at_zone_boundary_cm-1": {"q = (0, 0, 1)": [-50, -37, -14, -13, 3, 25, 29, 29, 31, 33, 42, 43, 46, 50, 56, 59, 60, 65, 74, 74, 81, 90, 98, 99, 104, 108, 111, 135, 137, 167], "q = (1/2, 0, 1/2)": [-31, -24, -16, 18, 18, 26, 33, 41, 42, 44, 46, 49, 49, 50, 53, 58, 62, 64, 64, 83, 86, 89, 90, 91, 102, 104, 114, 114, 117, 167], "q = (1/2, 1/2, 0)": [20, 34, 47, 53, 53, 55, 55, 59, 59, 61, 65, 66, 78, 79, 79, 82, 86, 87, 87, 91, 91, 94, 97, 105, 114, 114, 115, 119, 127, 136], "q = (0, 1/2, 1/2)": [23, 32, 33, 34, 36, 38, 48, 56, 57, 60, 64, 65, 75, 79, 83, 84, 85, 85, 86, 92, 96, 101, 102, 106, 109, 119, 123, 124, 132, 141]}, "dispersion_cm-1": {"(ζ, 0, 0)": {"ζ = 0": [-52, -26, -4, 0, 0, 0, 12, 28, 35, 36, 41, 42, 54, 56, 56, 57, 59, 65, 76, 80, 83, 90, 100, 101, 102, 116, 118, 130, 132, 167], "ζ = 1/2*": [-31, -23, -13, 18, 18, 26, 34, 41, 42, 44, 48, 49, 49, 52, 54, 55, 56, 60, 76, 79, 84, 86, 93, 95, 99, 107, 112, 115, 117, 167], "ζ = 1": [-50, -37, -14, -13, 3, 25, 29, 29, 31, 33, 42, 43, 46, 50, 56, 59, 60, 65, 74, 74, 81, 90, 98, 99, 104, 108, 111, 135, 137, 167]}, "(0, ζ, 0)": {"ζ = 0": [-31, -26, -16, 0, 0, 0, 12, 28, 35, 36, 41, 42, 54, 55, 56, 57, 59, 65, 80, 83, 86, 90, 99, 100, 101, 107, 116, 118, 130, 169], "ζ = 1/2*": [19, 28, 29, 40, 42, 43, 49, 51, 61, 62, 64, 65, 68, 80, 80, 84, 85, 86, 90, 94, 94, 96, 102, 109, 110, 119, 121, 125, 132, 141], "ζ = 1": [-50, -37, -14, -13, 3, 25, 29, 29, 31, 33, 42, 43, 46, 50, 56, 59, 60, 65, 74, 74, 81, 90, 98, 99, 104, 108, 111, 135, 137, 167]}, "(0, 0, ζ)": {"ζ = 0": [-52, -31, -26, -4, 0, 0, 0, 12, 35, 36, 41, 42, 51, 54, 56, 57, 59, 65, 80, 83, 85, 86, 100, 101, 103, 107, 118, 130, 137, 167], "ζ = 1/2*": [-51, -32, -19, -13, 3, 23, 23, 23, 32, 34, 40, 41, 42, 52, 56, 59, 59, 69, 76, 81, 84, 86, 95, 99, 107, 108, 114, 133, 137, 167], "ζ = 1": [-50, -37, -14, -13, 3, 25, 29, 29, 31, 33, 42, 43, 46, 50, 56, 59, 60, 65, 74, 74, 81, 90, 98, 99, 104, 108, 111, 135, 137, 167]}}, "density_of_states": {"bin_width_cm-1": 10, "percent_of_modes": [1, 2, 4, 7, 10, 14, 9, 8, 12, 8, 7, 8, 3, 1, 1, 1, 2], "percent_imaginary": 2.5}, "mean_frequency_cm-1": null, "zero_point_energy_meV_per_atom": null, "vibrational_entropy_J_per_K_mol_atoms": null, "isochoric_heat_capacity_J_per_K_mol_atoms": null}, "structure": {"cell": {"a": 4.562, "b": 6.501, "c": 23.077}, "sites": [["Ba", "2a", 0, 0, 0], ["Sn", "4i", 0, 0, 0.2038], ["Sn", "4i", 0, 0, 0.3976], ["Te", "2d", 0.5, 0, 0.5], ["Te", "4j", 0.5, 0, 0.1108], ["Te", "4j", 0.5, 0, 0.3025]], "relaxed_in": "r²SCAN+rVV10", "starting_structure": "a calculated one from the Alexandria database"}, "ground_state": {"method": "r²SCAN+rVV10", "program": "our DFT code", "energy_above_hull_meV_per_atom": 51, "magnetic_order": "none"}, "notes_on_the_results": {"notes": ["There are imaginary modes at 3 of the 5 wavevectors that were calculated. The lowest calculated mode is 52i cm⁻¹ at Γ. It has 53% of its kinetic energy on Te and 47% on Sn, and moves the atoms mostly along b. So the crystal would distort at 0 K, unless zero-point motion prevents it. Heat can make such a structure stable, which harmonic phonons can't show.", "The sums over the modes don't count as values, since they need every mode to be real. With every imaginary mode, which is 2.5% of all, taken as a real one of the same size, the sums over the zone give a mean frequency of 73 cm⁻¹, a zero-point energy of 13.6 meV per atom, and at 298 K an entropy of 54.1 and a heat capacity of 24.6 J/(K·mol of atoms)."]}, "run_times": {"this_property": ["Our DFT code, r²SCAN+rVV10 single point, 49 runs: from 10 s (10 atoms, 200 k-points) to 66 s (20 atoms, 100 k-points) on 16 vCPUs (AMD EPYC), summing to 36 min.", "Our DFT code, r²SCAN DFPT permittivity and Born charges with their ground state (10 atoms, 120 k-points, 540-point k-mesh for the density and further k-points of its own for the field's response): 5.9 min on 16 vCPUs (AMD EPYC).", "phonopy, phonon spectrum and thermal properties from given force constants (10 atoms): 2 s on 4 vCPUs (AMD EPYC).", "phonopy, phonon density of states from given force constants (10 atoms): 1 s on 4 vCPUs (AMD EPYC).", "phonopy, phonon dispersion from given force constants (10 atoms): 1 s on 4 vCPUs (AMD EPYC).", "Together these used 11 vCPU-hours."]}}